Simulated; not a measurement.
{"formula": "ZnSnAsP", "space_group": "Cc", "property": "dielectric response", "method": {"name": "r²SCAN perturbation theory, at 0 K", "program": "dft", "known_error": "In our tests against measurements, in r²SCAN, electronic permittivities of main-group and closed-shell compounds were typically 4% too high (65 crystals), and static ones under 20 were 4% off (85, mostly measured at room temperature)."}, "notes": ["In our tests on crystals that have gaps under 1.5 eV and no Pb or Bi, the electronic permittivity was up to 40% off.", "The indices and the reflectance, at normal incidence, hold well below the gap and above the vibrations, and the polarisability is by Clausius and Mossotti's relation. A single permittivity is a mean over directions, and the single index and the reflectance follow from the mean electronic permittivity. The principal indices are listed lowest first, and the birefringence is their spread.", "Tensors have x along a and y in the plane of a and b, and a Born tensor is that of the atom at its site's listed position, with a row for each direction of the field.", "The listed frequencies are harmonic, at Γ and transverse, with each degenerate set given once. Stability away from Γ wasn't calculated.", "The static permittivity is for a cell that keeps its shape, so it leaves out any part from a piezoelectric strain.", "The values leave out spin–orbit coupling."], "caution": "Some of these results are doubtful; see the notes after them.", "structure": {"cell": {"a": 8.142, "b": 8.142, "c": 7.057, "beta": 125.21}, "sites": [["Zn", "4a", 0, 0.1351, 0], ["Sn", "4a", 0.0123, 0.3784, 0.5003], ["As", "4a", 0.1202, 0.1117, 0.7502], ["P", "4a", 0.1429, 0.3656, 0.2503]], "relaxed_in": "r²SCAN", "starting_structure": "a calculated one from the Open Quantum Materials Database"}, "values": {"static_permittivity": 14.2, "electronic_permittivity": 11.9, "ionic_permittivity": 2.25, "refractive_index": 3.45, "principal_refractive_indices": [3.415, 3.45, 3.493], "birefringence": 0.078, "reflectance_below_the_gap": 0.303, "electronic_polarisability_Å3_per_formula_unit": 17.9, "static_permittivity_tensor": [[14.1, 0, -0.3], [0, 14.1, 0], [-0.3, 0, 14.3]], "electronic_permittivity_tensor": [[11.9, 0, -0.3], [0, 11.9, 0], [-0.3, 0, 12.0]], "born_charges_e": [{"site": "Zn", "mean": 1.82, "tensor": [[1.83, -0.21, -0.05], [0.19, 1.83, -0.06], [-0.08, -0.08, 1.78]]}, {"site": "Sn", "mean": 2.47, "tensor": [[2.41, -0.39, -0.02], [0.39, 2.41, 0.06], [0.05, 0, 2.59]]}, {"site": "As", "mean": -1.93, "tensor": [[-1.94, 0.11, 0.03], [0.15, -1.93, -0.11], [0.1, -0.23, -1.92]]}, {"site": "P", "mean": -2.36, "tensor": [[-2.31, -0.14, 0.04], [-0.11, -2.31, 0.11], [-0.06, 0.04, -2.45]]}], "infrared_active_frequencies_cm-1": [74, 74, 94, 97, 103, 105, 169, 169, 197, 207, 209, 217, 224, 232, 232, 304, 309, 320, 328, 334, 334], "permittivity_that_each_adds": [0.0, 0.0, 0.04, 0.0, 0.0, 0.01, 0.02, 0.03, 0.01, 0.11, 0.07, 0.0, 0.34, 0.17, 0.24, 0.27, 0.23, 0.4, 0.0, 0.14, 0.17], "other_optical_frequencies_cm-1": [], "highest_polar_longitudinal_frequency_cm-1": 344}, "ground_state": {"method": "r²SCAN", "program": "dft", "energy_above_hull_meV_per_atom": 2, "magnetic_order": "none"}, "notes_on_the_results": {"notes": ["The k-mesh may be coarse for the vibrations. It wasn't refined further, since a small error in their forces would change the static permittivity by under 4%.", "The least direct gap is only 0.76 eV in r²SCAN, whose gaps are usually too narrow, so the electronic permittivity and the figures that follow from it may be too large. In our tests r²SCAN's ε∞ was 7% above measurement in GaAs, but 29% in Cu₂O, whose band edge has d states.", "Of the 2.25 that the ions add to the mean permittivity, 0.40 comes from the vibration at 320 cm⁻¹ (kinetic energy 78% P and 18% Zn), 0.34 from that at 224 cm⁻¹ (58% As and 37% Zn) and 0.27 from that at 304 cm⁻¹ (86% P). The lowest vibration that adds 0.1 or more is at 207 cm⁻¹ (73% As and 18% Zn), and adds 0.11. The polar vibrations' mean frequency, weighted by what each adds and taken over inverse squares, is 262 cm⁻¹. That leaves out those under 169 cm⁻¹, which together add only 0.08.", "The lowest optical vibration's kinetic energy is 38% Sn, 32% Zn and 26% As, and the highest one's 85% P and 11% Sn.", "The remaining notes are on the crystal's structure and ground state.", "At its size, the gap in r²SCAN is typically 20 to 40% too narrow, by our tests, and can be under half the real one."]}, "run_times": {"this_property": ["r²SCAN DFPT Γ-point phonons, permittivity and Born charges with their ground state (8 atoms, 200 k-points, further k-points of its own for the field's response): 3.6 min on 16 vCPUs (AMD EPYC)."]}}